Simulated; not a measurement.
{"formula": "Ag2ZnIn2S5", "space_group": "Cm", "property": "Seebeck coefficient against doping and temperature", "of": {"carriers": "holes"}, "method": {"name": "Boltzmann equation at a constant relaxation time, on r²SCAN's bands with spin–orbit coupling", "program": "The DFT code and BoltzTraP2 26.3.1", "known_error": "In our tests on 18 doped crystals with gaps under 1 eV in r²SCAN, it missed 76 measured coefficients by 24 μV/K in the median, and nine in ten by under 100. Our checks add no k-points between the lines that a note describes, so a value can occasionally be off by several times what they show, above all where many bands cross near an edge, as in a supercell."}, "notes": ["Each mass is that of one parabolic band with as many holes and the same conductivity or Seebeck coefficient. Those are of the holes alone, and count the undoped crystal's own among them.", "While one sign of carrier conducts, the coefficient depends on how the relaxation time changes with energy, and not on its length. The second set of values has scattering in proportion to the density of states, which in doped crystals missed measurements by more, nearly always falling short, and sometimes had the wrong sign.", "The highest power factor is sought among the dopings of 10¹⁷ to 10²¹ per cm³ that give the coefficient the carriers' own sign, and leave the Fermi level within 0.5 eV of the gap.", "Doping only moves the Fermi level in the static crystal's bands, which is crude at 10²¹ per cm³. Phonon drag and polarons are left out, and whether the crystal can be so doped or so heated isn't calculated.", "The remaining notes are on the crystal's structure and ground state.", "r²SCAN puts Cu's and Ag's filled d levels too high, so such a compound's gap is typically 0.6 to 1.1 eV too narrow, and can close."], "caution": "Some of these results are doubtful; see the notes after them.", "values": {"net_doping_per_cm3": [1e+18, 1e+19, 1e+20, 1e+21], "seebeck_coefficient_microvolt_per_K": {"300 K": [536, 338, 143, 26], "600 K": [559, 402, 207, 51], "900 K": [-103, 391, 248, 80]}, "seebeck_coefficient_with_scattering_by_density_of_states_microvolt_per_K": {"300 K": [521, 323, 128, 2], "600 K": [0, 368, 180, 22], "900 K": [-359, -97, 205, 40]}, "seebeck_coefficient_by_axis_microvolt_per_K": {"best conducting": {"300 K": [536, 338, 144, 30], "600 K": [585, 405, 209, 55], "900 K": [120, 424, 251, 80]}, "second": {"300 K": [534, 335, 141, -13], "600 K": [504, 390, 193, 5], "900 K": [-278, 310, 224, 49]}, "third": {"300 K": [521, 323, 132, 39], "600 K": [-517, 354, 222, 245], "900 K": [-429, -402, 386, 358]}}, "conductivity_over_relaxation_time_1e18_per_ohm_m_s": {"300 K": [0.036, 0.36, 3.4, 20], "600 K": [0.032, 0.3, 2.9, 19], "900 K": [0.13, 0.28, 2.5, 18]}, "conductivity_over_relaxation_time_by_axis_1e18_per_ohm_m_s": {"best conducting": {"300 K": [0.09, 0.9, 8.5, 53], "600 K": [0.079, 0.77, 7.4, 51], "900 K": [0.2, 0.69, 6.5, 47]}, "second": {"300 K": [0.016, 0.16, 1.5, 6.2], "600 K": [0.014, 0.13, 1.3, 5.5], "900 K": [0.099, 0.12, 0.99, 5.1]}, "third": {"300 K": [0.00028, 0.0028, 0.025, 0.12], "600 K": [0.0012, 0.0023, 0.021, 0.2], "900 K": [0.085, 0.016, 0.028, 0.49]}}, "undoped_seebeck_coefficient_microvolt_per_K": {"300 K": -650, "600 K": -338, "900 K": -241}, "undoped_seebeck_coefficient_with_scattering_by_density_of_states_microvolt_per_K": {"300 K": -986, "600 K": -493, "900 K": -331}, "undoped_seebeck_coefficient_by_axis_microvolt_per_K": {"best conducting": {"300 K": -285, "600 K": -126, "900 K": -81}, "second": {"300 K": -902, "600 K": -485, "900 K": -355}, "third": {"300 K": -980, "600 K": -524, "900 K": -377}}, "undoped_conductivity_over_relaxation_time_1e18_per_ohm_m_s": {"300 K": 1.8e-05, "600 K": 0.015, "900 K": 0.16}, "undoped_conductivity_over_relaxation_time_by_axis_1e18_per_ohm_m_s": {"best conducting": {"300 K": 2.4e-05, "600 K": 0.019, "900 K": 0.22}, "second": {"300 K": 1.6e-05, "600 K": 0.013, "900 K": 0.14}, "third": {"300 K": 1.5e-05, "600 K": 0.012, "900 K": 0.13}}, "undoped_carriers_of_each_sign_per_cm3": {"300 K": 86000000000000.0, "600 K": 7.8e+16, "900 K": 9.9e+17}, "fermi_level_below_the_valence_band_top_eV": {"300 K": [-0.11, -0.05, 0.03, 0.24], "600 K": [-0.26, -0.14, -0.01, 0.23], "900 K": [-0.39, -0.25, -0.06, 0.22]}, "conductivity_mass_in_electron_masses": {"300 K": [0.79, 0.79, 0.84, 1.4], "600 K": [0.92, 0.93, 0.97, 1.5], "900 K": [1.1, 1.1, 1.1, 1.6]}, "seebeck_mass_in_electron_masses": {"300 K": [1.4, 1.4, 1.2, 0.86], "600 K": [1.2, 1.1, 1.1, 0.86], "900 K": [1.1, 1.1, 1.0, 0.93]}, "highest_power_factor_over_relaxation_time_1e10_W_per_m_K2_s": {"300 K": 7.1, "600 K": 13, "900 K": 18}, "doping_at_that_power_factor_per_cm3": {"300 K": 7e+19, "600 K": 1e+20, "900 K": 2e+20}, "seebeck_coefficient_at_that_power_factor_microvolt_per_K": {"300 K": 171, "600 K": 176, "900 K": 177}, "gap_of_these_bands_eV": 0.6}, "structure": {"cell": {"a": 20.972, "b": 3.984, "c": 5.849, "beta": 106.12}, "sites": [["Ag", "2a", 0, 0, 0], ["Ag", "2a", 0.2118, 0, 0.206], ["Zn", "2a", 0.4117, 0, 0.4127], ["In", "2a", 0.6032, 0, 0.6118], ["In", "2a", 0.8092, 0, 0.8003], ["S", "2a", 0.1066, 0, 0.8678], ["S", "2a", 0.3167, 0, 0.067], ["S", "2a", 0.5033, 0, 0.2746], ["S", "2a", 0.7061, 0, 0.4747], ["S", "2a", 0.903, 0, 0.6209]], "relaxed_in": "r²SCAN", "starting_structure": "a calculated one, made by putting other elements into a structure from the Materials Project or the Crystallography Open Database and relaxing it with the learned potential PET-OMat"}, "ground_state": {"method": "r²SCAN", "program": "dft", "energy_above_hull_meV_per_atom": 21, "magnetic_order": "none"}, "notes_on_the_results": {"notes": ["The undoped crystal's own electrons and holes change the coefficient by 10 μV/K or more up to 10¹⁸ per cm³ at 600 K and up to 10¹⁹ at 900 K, and the second set's often at heavier doping and lower temperature too. Those values, of which some even have their sign reversed, hang on the gap, and on giving electrons and holes the same relaxation time. r²SCAN usually makes a gap too narrow. HSE06 gives these bands a gap of 1.25 eV.", "The bands have a gap of 0.60 eV, against a gap of 0.61 eV without spin–orbit coupling.", "Within 0.3 eV of their top, the valence bands have maxima at the zone-boundary point k = (1, 0, 0) (one valley). Here k is in the reciprocal axes of the conventional cell. Valleys with a barrier of under 15 meV between them count as one. Where two bands cross, the interpolation can make the crossing look like a valley.", "The sums count the calculated bands' states within 1.2 eV of the band edges, with BoltzTraP2's limit on the Fermi function's argument (fd._FD_XMAX) set to 60. For the second set, our script finds the mean squared velocity at each energy in bins of 0.005 meV, on up to eight randomly shifted k-meshes.", "BoltzTraP2 interpolated the bands from 871 k-points that symmetry leaves distinct, and misses further points near the edges by about 1 meV. The crystal's lattice planes lie up to 10.1 Å apart, so each k-point near a band edge was put on a line of 16 across the zone, at right angles to those planes. As a check, the sums were repeated with lines of half as many, and with a Fourier series that is smoother from one line to the next, each time with other random shifts. That changes the given tables of Seebeck coefficients and conductivities by 4% or less, with a coefficient's size taken as at least 86 μV/K and at most 500.", "The undoped values hang on the gap, and the coefficient above all on the assumption that electrons and holes have the same relaxation time. At 300 and 600 K they hold only for a perfect crystal, since a real one's defects can outnumber so few carriers.", "The values without an axis are for grains of all orientations side by side. In so low a symmetry the axes are the conductivity's principal ones, which are found anew at each doping and temperature. It can conduct under 5% as well along the third as it does at best, so the coefficient there is of little use, and a few carriers of the other sign can set it."]}, "run_times": {"this_property": ["r²SCAN+SOC single point with band energies, 7 runs (10 atoms, 80 k-points): from 21 s (bands at 14 k-points) to 2.8 min (bands at 199 k-points) on 16 vCPUs, summing to 9.9 min.", "BoltzTraP2, band interpolation and Boltzmann transport, 3 runs (10 atoms, 10 bands): from 34 s to 53 s (both of those: 871 irreducible k-points) on 4 vCPUs (AMD EPYC), summing to 2.2 min.", "BoltzTraP2, band interpolation and search for valleys (10 atoms, 10 bands, 281 irreducible k-points): 7 s on 4 vCPUs (AMD EPYC).", "Together these used 2.8 vCPU-hours."]}}